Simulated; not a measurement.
{"formula": "NaAuUTe3", "space_group": "Cmcm", "property": "altermagnetism and spin splitting", "method": {"name": "r²SCAN+rVV10", "program": "dft", "known_error": "Its classing of a given order agreed with a second analysis for all 137 antiferromagnets in our tests, so it is as sure as the calculated order and structure."}, "notes": ["In the calculated order, spins are opposed in all of the U–U pairs at 4.28 Å and in none at 5.64 Å. The real crystal's pattern can be another.", "The values leave out spin–orbit coupling.", "The remaining notes are on the crystal's structure and ground state.", "A partly filled 5f shell has several states in r²SCAN, and a calculation can end in one that is up to 0.1 eV per atom above the lowest, with another gap and another ranking of the magnetic orders.", "The moments on uranium are the spins alone, without the orbital moment, which opposes the spin and is usually as large or larger. The real moments on uranium, and their order, may be quite different, or they may vanish.", "Without spin–orbit coupling, a narrow gap in r²SCAN+rVV10 of a compound of Sb, Te, Hg or Tl can be too wide as well as too narrow.", "r²SCAN+rVV10 can choose the wrong magnetic order, or give one to a crystal that really has none."], "caution": "The crystal's structure or ground state is in some doubt; see the notes after the results.", "structure": {"cell": {"a": 4.283, "b": 14.79, "c": 11.272}, "sites": [["Na", "4c", 0, 0.2275, 0.25], ["Au", "4c", 0, 0.5296, 0.25], ["U", "4a", 0, 0, 0], ["Te", "4c", 0, 0.91, 0.25], ["Te", "8f", 0, 0.3565, 0.5593]], "relaxed_in": "r²SCAN+rVV10", "starting_structure": "a calculated one from the Open Quantum Materials Database"}, "values": {"is_altermagnet": false, "largest_spin_moment_within_a_sphere_μB": 2.22, "best_other_order_less_best_altermagnet_meV_per_magnetic_atom": -13}, "ground_state": {"method": "r²SCAN+rVV10", "program": "dft", "energy_above_hull_meV_per_atom": 8, "magnetic_order": "antiferromagnetic"}, "notes_on_the_results": {"notes": ["It isn't an altermagnet, since a translation takes one spin's atoms to the other's, which makes the two spins' bands the same at every k-point. Of the orders that were searched, the best altermagnet lies 13 meV per U higher. That compares the best order of each sort on the structure and k-points of the search's rougher runs, and so leaves out what each gains by relaxing.", "The remaining notes are on the crystal's structure and ground state.", "The ground state's band edges weren't searched for again with spin–orbit coupling, so its gap with that may be too wide."]}}